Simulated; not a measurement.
{"formula": "Sr3CrSn2O9", "space_group": "C2/m", "property": "altermagnetism and spin splitting", "method": {"name": "r²SCAN+U (U = 1 eV on Cr)", "program": "dft", "known_error": "Its classing of a given order agreed with a second analysis for all 137 antiferromagnets in our tests, so it is as sure as the calculated order and structure."}, "notes": ["The values leave out spin–orbit coupling.", "The remaining notes are on the crystal's structure and ground state.", "r²SCAN+U can choose the wrong magnetic order, or give one to a crystal that really has none.", "With a U, an order of the d orbitals can distort a crystal far more than it really does."], "values": {"is_altermagnet": false, "largest_spin_moment_within_a_sphere_μB": 1.68}, "structure": {"cell": {"a": 9.8, "b": 5.604, "c": 6.901, "beta": 90.45}, "sites": [["Sr", "2a", 0, 0, 0], ["Sr", "4i", 0.3328, 0, 0.6644], ["Cr", "2c", 0, 0, 0.5], ["Sn", "4i", 0.3351, 0, 0.1737], ["O", "2b", 0, 0.5, 0], ["O", "4e", 0.25, 0.25, 0], ["O", "4i", 0.174, 0, 0.3551], ["O", "8j", 0.0699, 0.2394, 0.6663]], "relaxed_in": "r²SCAN+U (U = 1 eV on Cr)", "starting_structure": "a calculated one from the Alexandria database"}, "ground_state": {"method": "r²SCAN+U", "program": "dft", "energy_above_hull_meV_per_atom": 53, "magnetic_order": "antiferromagnetic"}, "notes_on_the_results": {"notes": ["In the calculated order, spins are parallel out to 5.60 Å, and opposed in all of the Cr–Cr pairs at 5.64 Å and in none at 6.90 Å. The real crystal's pattern can be another.", "It isn't an altermagnet, since a translation takes one spin's atoms to the other's, which makes the two spins' bands the same at every k-point. None of the orders that were searched is one.", "The remaining notes are on the crystal's structure and ground state.", "The crystal's relaxation began in space group P-3m1 with 15 atoms in the primitive cell, and didn't keep that symmetry.", "In our tests on oxides of tetravalent or pentavalent Cr, so narrow a gap in r²SCAN with a U was typically a quarter of HSE06's. So it may be several times too narrow, though the only one that we could set against measurement was too wide."]}}